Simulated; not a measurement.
{"formula": "YFe4Ge6", "space_group": "I-42m", "property": "plasma frequency and Fermi velocity", "method": {"name": "r²SCAN", "program": "The DFT code and BoltzTraP2 26.3.1", "known_error": "In our tests on 28 metals, its plasma frequencies missed the measured ones by 13% in the median and were mostly too high, most of all in the magnets Fe and FeSn, at 1.7 and 2.6 times the measured."}, "notes": ["BoltzTraP2 interpolated the bands from 704 irreducible k-points. The sums over the Fermi surface are at 300 K, without spin–orbit coupling, averaged over magnetic domains. The plasma frequency is Drude's, unscreened. All electrons are taken to have one mean free path λ, which isn't calculated. Correlations that make electrons heavier are left out.", "These are the figures of the magnetic order that is given, and can change much with that order.", "The remaining notes are on the crystal's structure and ground state.", "r²SCAN puts the magnetic metals Cr, Fe and Co too low in energy beside many of their compounds, so one that has been made can seem unstable, most of all where that element is among its competing phases.", "r²SCAN can give a metal moments that are too large, or that the real one lacks, and can choose the wrong order."], "caution": "Some of these results are doubtful; see the notes after them.", "values": {"plasma_frequency_eV": 0.51, "rms_fermi_velocity_1e5_m_per_s": 1.39, "resistivity_times_mean_free_path_1e-16_ohm_m2": 283, "lowest_plasma_frequency_eV": 0.43, "highest_plasma_frequency_eV": 0.54, "resistivity_times_mean_free_path_along_best_axis_1e-16_ohm_m2": 250, "resistivity_times_mean_free_path_along_worst_axis_1e-16_ohm_m2": 386}, "structure": {"cell": {"a": 6.237, "c": 8.692}, "sites": [["Y", "2a", 0, 0, 0], ["Fe", "8i", 0.1607, 0.1607, 0.4136], ["Ge", "4c", 0, 0.5, 0], ["Ge", "8i", 0.1857, 0.1857, 0.7018]], "relaxed_in": "r²SCAN", "starting_structure": "a calculated one from the Open Quantum Materials Database"}, "ground_state": {"method": "r²SCAN", "program": "dft", "energy_above_hull_meV_per_atom": 108, "magnetic_order": "antiferromagnetic"}, "notes_on_the_results": {"notes": ["The plasma frequency is 0.54 eV in the ab plane and 0.43 along c, with a root mean square of 0.51. On their own k-mesh, these sums have 0.079 states per eV and atom at the Fermi level.", "The resistivity times λ is 250 × 10⁻¹⁶ Ω m² in the ab plane and 386 along c, with a harmonic mean of 283.", "In this method it has few carriers, whose number rests on a slight overlap of the bands, so these figures are only rough.", "The remaining notes are on the crystal's structure and ground state.", "In its magnetic order, a distortion shifts atoms by up to 0.07 Å, which is averaged out in the structure that is given."]}, "run_times": {"this_property": ["r²SCAN single point with band energies, 8 runs (22 atoms, 256 k-points, spin-polarised): from 78 s (bands at 50 k-points) to 4.3 min (bands at 320 k-points) on 16 vCPUs (AMD EPYC), summing to 26 min.", "BoltzTraP2, band interpolation and Boltzmann transport, 4 runs (22 atoms, 14 bands): from 5 s (123 irreducible k-points) to 6 s (704 irreducible k-points) on 4 vCPUs (AMD EPYC), summing to 23 s.", "Together these used 7.1 vCPU-hours."]}}